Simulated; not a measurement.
{"material": "amorphous Zr₈₉La₁₁ oxide", "family": "amorphous high-κ oxides", "design": {"base": "Zr", "second": "La", "second_percent": 11, "third": null, "third_percent": 0, "fourth": null, "fourth_percent": 0, "nitrogen": 0}, "nominal_atomic_percent": {"La": 3.74, "O": 66.04, "Zr": 30.22}, "method": "One cell of this glass, which learned potentials quenched from the melt and DFT then relaxed. One cell's values scatter about the glass's. Springs kept the hot anions from pairing. So fast a quench leaves more disorder than a real glass has, and the composition may really crystallise or unmix. VASP then calculated the cells in r²SCAN+rVV10 at one k-point, without spin. A cell counts as relaxed if no force is over 0.15 eV/Å. A learned potential proposes how the ions follow a strain or a field, and directions in which it slides are pinned. That can leave one cell's modulus a fifth too high. The moduli are Voigt's averages, an upper bound. Neighbours are counted within 1.32 times the cation's usual distance to its three nearest anions, and their means are over the cations. The mean bond length averages each kind of bond's median. The formation energy is from the elements' crystals and molecules, whose runs had their own cutoff and k-meshes, with no correction. The electrons' responses are plain r²SCAN's. The spectrum is of independent electrons on a finer mesh, with the empty bands raised by HSE06's shift. Tauc's line is fitted where α is 30,000 to 200,000 per cm, and no gap is given where it ends well below the cells' lowest transitions. The index is at 633 nm, from ε∞ in a finite field, with that spectrum's dispersion.", "check_against_measurements": {"summary": "Against measurements on dense films and bulk glasses of oxides and oxynitrides, this method's mean error, and its root-mean-square error in a change, were: density 1% low and 5% (45 cases); Young's modulus 18% low and 21% (29 cases); index 1% high and 3% (34 cases); dielectric constant κ 3% low and 37% (76 cases); Tauc gap 13% low and 23% (31 cases, and 1 with no value). Over amorphous materials of all sorts, they were 1% high and 2% for 50 bond lengths, and 1% high and 13% for 53 coordination numbers. No formation energy or thermal conductivity was compared.", "properties": {"density": {"bar": "met", "least_change_taken_as_resolved": "12%"}, "Young's modulus": {"bar": "missed, with an error in a change of 21% (23% among films), against a bar of 11% and 64% for predicting no change", "least_change_taken_as_resolved": "26%"}, "refractive index": {"bar": "missed, with an error in a change of 4.1% among films, against a bar of 3.5% and 19% for predicting no change", "least_change_taken_as_resolved": "7%"}, "dielectric constant κ": {"bar": "missed, with an error in a change of 37% (45% among films), against a bar of 15% and 90% for predicting no change", "least_change_taken_as_resolved": "57%"}, "Tauc gap": {"bar": "missed, with an error in a change of 23%, against a bar of 9% and 39% for predicting no change", "least_change_taken_as_resolved": "26%"}, "mean bond length": {"bar": "missed, with an error in a change of 2.7% among films, against a bar of 2% and 22% for predicting no change", "least_change_taken_as_resolved": "4%"}, "mean coordination number": {"bar": "missed, with an error in a change of 13% (15% among films), against a bar of 10% and 69% for predicting no change", "least_change_taken_as_resolved": "17%"}}}, "known_limit": "In the comparison with measurements, five of nine films with much La or Zr had a calculated κ of 1.6 to 1.8 times the measured one, though two of LaLuO₃ had a third too little. So a rise in κ that comes from adding either may not be real.", "atoms_in_the_cell": {"La": 4, "O": 68, "Zr": 31}, "density_g_per_cm3": 5.667, "youngs_modulus_gpa": 137.546, "mean_coordination": 6.8, "mean_bond_length_angstrom": 2.191, "formation_energy_ev_per_atom": -3.695, "bulk_modulus_gpa": 133.987, "shear_modulus_gpa": 51.752, "failures": [], "structure_from_the_learned_potential": {"cubic_cell_side_angstrom": 10.959, "positions_angstrom": {"La": [[5.424, 5.786, 1.274], [7.588, 9.482, 6.634], [9.793, 6.609, 1.527], [9.637, 3.135, 6.982]], "O": [[3.466, 10.335, 7.843], [10.846, 6.665, 9.622], [6.255, 6.402, 3.866], [1.758, 4.75, 9.145], [10.439, 2.747, 9.392], [9.146, 0.51, 7.72], [1.78, 8.566, 9.501], [1.736, 10.353, 5.888], [9.04, 4.842, 10.954], [1.897, 2.635, 2.806], [1.35, 0.331, 0.361], [8.668, 5.115, 8.287], [5.376, 5.481, 6.587], [1.25, 5.885, 0.784], [0.205, 8.246, 7.257], [4.875, 9.114, 10.138], [1.458, 8.578, 3.333], [10.937, 8.661, 0.735], [9.795, 4.456, 4.95], [5.985, 1.638, 9.813], [4.945, 2.901, 5.021], [6.555, 6.324, 10.041], [5.528, 4.166, 8.819], [10.1, 10.814, 2.48], [2.707, 10.644, 2.395], [5.054, 1.367, 7.394], [9.609, 10.704, 10.393], [0.536, 10.406, 8.522], [6.772, 10.307, 8.744], [6.052, 7.856, 7.976], [4.324, 0.35, 0.411], [5.989, 8.171, 1.301], [4.167, 2.977, 0.359], [0.242, 5.252, 7.002], [0.642, 5.684, 3.311], [8.281, 5.121, 2.718], [1.08, 1.644, 7.402], [5.053, 10.122, 3.046], [7.632, 2.68, 8.233], [4.012, 7.819, 3.353], [8.563, 8.287, 0.004], [7.426, 3.814, 5.829], [9.445, 10.068, 5.282], [7.535, 10.387, 3.093], [9.559, 2.439, 3.163], [3.147, 5.624, 5.006], [1.759, 3.528, 5.172], [3.027, 6.732, 7.892], [7.102, 1.956, 2.606], [3.928, 5.685, 10.228], [3.007, 1.491, 9.155], [3.896, 0.462, 5.027], [10.349, 1.539, 5.35], [8.188, 2.316, 10.911], [4.457, 2.046, 2.603], [6.58, 3.929, 0.741], [8.535, 6.915, 5.934], [2.947, 7.829, 0.933], [3.578, 5.074, 2.509], [3.417, 3.46, 7.384], [7.1, 10.823, 0.395], [7.193, 0.884, 5.294], [3.34, 8.306, 5.826], [10.635, 3.883, 1.547], [8.794, 8.341, 8.467], [8.486, 8.136, 2.627], [5.98, 8.675, 5.191], [1.67, 2.875, 10.825]], "Zr": [[7.534, 4.163, 9.696], [3.406, 3.597, 3.891], [2.239, 6.675, 2.643], [8.874, 0.737, 4.086], [3.155, 9.628, 4.268], [5.823, 3.214, 6.931], [3.389, 3.554, 9.568], [8.05, 0.863, 9.437], [7.997, 5.367, 4.762], [5.081, 6.221, 8.487], [4.766, 6.921, 5.241], [3.05, 1.14, 6.853], [2.156, 4.953, 6.736], [8.632, 9.908, 1.276], [2.764, 1.662, 1.247], [4.811, 0.091, 9.256], [4.294, 9.353, 1.167], [0.861, 1.251, 9.483], [8.563, 3.394, 1.686], [10.782, 10.902, 6.541], [0.181, 3.698, 3.647], [0.128, 4.34, 10.535], [6.876, 8.398, 9.838], [5.941, 1.871, 0.854], [2.153, 8.787, 7.466], [0.835, 9.966, 1.91], [5.66, 1.008, 4.002], [10.513, 8.871, 9.607], [6.602, 8.539, 3.268], [2.116, 6.731, 10.121], [9.78, 6.645, 7.535]]}}, "structure_relaxed_by_dft": {"cubic_cell_side_angstrom": 10.942, "positions_angstrom": {"La": [[5.443, 5.82, 1.295], [7.567, 9.467, 6.608], [9.801, 6.536, 1.533], [9.586, 3.104, 6.964]], "O": [[3.454, 10.335, 7.826], [10.838, 6.633, 9.612], [6.235, 6.41, 3.835], [1.747, 4.736, 9.146], [10.324, 2.722, 9.407], [9.172, 0.559, 7.691], [1.774, 8.553, 9.507], [1.738, 10.341, 5.865], [9.019, 4.793, 0.0], [1.871, 2.642, 2.798], [1.427, 0.259, 0.347], [8.618, 5.128, 8.265], [5.361, 5.512, 6.604], [1.258, 5.871, 0.818], [0.246, 8.135, 7.224], [4.848, 9.114, 10.149], [1.473, 8.564, 3.397], [10.867, 8.659, 0.748], [9.735, 4.444, 4.923], [5.985, 1.603, 9.853], [4.927, 2.956, 5.012], [6.556, 6.343, 10.038], [5.473, 4.182, 8.842], [10.201, 10.773, 2.468], [2.749, 10.652, 2.435], [5.025, 1.421, 7.388], [9.779, 10.768, 10.307], [0.58, 10.32, 8.42], [6.714, 10.357, 8.605], [6.047, 7.892, 7.989], [4.357, 0.374, 0.461], [5.975, 8.173, 1.326], [4.108, 3.019, 0.373], [0.195, 5.182, 7.005], [0.669, 5.641, 3.348], [8.202, 5.102, 2.687], [1.028, 1.652, 7.453], [5.116, 10.174, 3.082], [7.576, 2.687, 8.252], [4.013, 7.858, 3.347], [8.631, 8.147, 10.91], [7.383, 3.796, 5.819], [9.458, 10.03, 5.246], [7.639, 10.367, 2.869], [9.528, 2.39, 3.125], [3.114, 5.649, 5.007], [1.747, 3.52, 5.192], [2.997, 6.724, 7.906], [7.014, 1.988, 2.62], [3.918, 5.729, 10.26], [3.005, 1.476, 9.167], [3.859, 0.524, 5.048], [10.371, 1.557, 5.287], [8.124, 2.197, 0.043], [4.4, 2.094, 2.608], [6.559, 3.951, 0.711], [8.508, 6.902, 5.912], [2.85, 7.918, 0.977], [3.59, 5.104, 2.516], [3.387, 3.467, 7.377], [7.254, 10.42, 0.09], [7.202, 0.77, 5.212], [3.392, 8.324, 5.855], [10.605, 3.89, 1.568], [8.806, 8.37, 8.432], [8.521, 8.079, 2.626], [5.995, 8.66, 5.155], [1.597, 2.811, 10.796]], "Zr": [[7.5, 4.209, 9.674], [3.37, 3.624, 3.885], [2.233, 6.673, 2.674], [8.893, 0.67, 4.008], [3.167, 9.647, 4.308], [5.78, 3.258, 6.952], [3.351, 3.528, 9.539], [8.041, 0.853, 9.415], [7.946, 5.357, 4.74], [5.073, 6.275, 8.517], [4.767, 6.923, 5.22], [3.005, 1.177, 6.882], [2.121, 4.965, 6.739], [8.787, 9.779, 1.226], [2.731, 1.652, 1.25], [4.777, 0.095, 9.246], [4.288, 9.368, 1.21], [0.709, 1.148, 9.515], [8.531, 3.367, 1.679], [10.777, 10.909, 6.489], [0.161, 3.652, 3.664], [0.121, 4.285, 10.521], [6.912, 8.501, 9.849], [5.86, 1.981, 0.871], [2.153, 8.776, 7.466], [0.924, 9.887, 1.914], [5.606, 1.104, 4.037], [10.533, 8.81, 9.568], [6.646, 8.572, 3.241], [2.101, 6.714, 10.131], [9.759, 6.63, 7.495]]}}, "run_times": ["melt and quench on the learned potential PET-MAD-S 1.6 (with VASP's single points, to correct its pressure), 6 runs (98 to 103 atoms): 3,419 to 12,650 s each on 4 vCPUs (AMD EPYC, Intel Xeon).", "r²SCAN+rVV10 relaxation in VASP, 6 runs (98 to 103 atoms): 383 to 1,235 s each on 16 vCPUs (AMD EPYC, Intel Xeon).", "r²SCAN response to a field in VASP, 4 runs (100 to 103 atoms): 2,494 to 3,835 s each on 16 vCPUs (AMD EPYC, Intel Xeon).", "r²SCAN+rVV10 force constants in VASP, 4 runs (100 to 103 atoms): 770 to 981 s each on 16 vCPUs (AMD EPYC).", "r²SCAN+rVV10 elastic constants in VASP, 6 runs (98 to 103 atoms): 1,202 to 2,213 s each on 16 vCPUs (AMD EPYC, Intel Xeon).", "HSE06 levels in VASP, 4 runs (100 to 103 atoms): 290 to 616 s each on 16 vCPUs (AMD EPYC).", "r²SCAN optical spectrum in VASP, 4 runs (100 to 103 atoms): 798 to 991 s each on 16 vCPUs (AMD EPYC)."]}